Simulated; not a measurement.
{"material": "amorphous SiO₂/largely crystalline HfO₂ with an oxide layer of 75% Lu and 25% Dy", "family": "dipole layers between amorphous silica and largely crystalline hafnia", "design": {"dopant": "Dy", "codopant": "Lu", "share": 75}, "added_cations_1e14_per_cm2": {"Dy": 1.81, "Lu": 5.44}, "method": "Learned potentials made this structure. NEP89 quenched the two films, and PET-MAD relaxed them, and then, with every mass set to 25 u, melted the middle of the stack at 5000 K, held it at 3200 K for 4.5 ps, cooled it to 1400 K in 9 ps and then to 100 K, and relaxed it. r²SCAN in our DFT code at 500 eV (PAW, Γ point, dipole correction) then relaxed it for up to 12 steps, towards 0.12 eV/Å. Atoms tagged 0 stayed where the potentials put them, and those tagged 2 moved as one body. The undoped stacks' and crystalline oxides' values were calculated beforehand in our DFT code, with the same PAW files. A threshold shift is the vacuum step of a blank, which is the same stack with a layer of HfO₂, less this stack's. The learned potential is poor for open 4f shells, so it melted Y in place of Dy, and only the DFT relaxation tells the two apart. There Dy is trivalent, with its 4f electrons held in the core, so their levels are left out of the gap.", "check_against_measurements": "This method missed its check: for six elements, differences between mean shifts were 0.32 V off, where 0.25 was allowed and predicting no change gives 0.44. That supports a large change's direction, and not its size. The other quantities are unchecked. Measured with Dy alone, in other stacks: about −0.25 V from a 1 nm cap, of which an unknown share reached the interface (Van Elshocht et al., Journal of Vacuum Science and Technology B 27, 209, 2009). No measured shift was compared for Lu.", "limits": "There is no silicon channel, gate metal or fixed charge, and the layer was put at the interface by hand. The potentials have no explicit long-range electrostatics. PET-MAD's energies favour large dipoles more than r²SCAN's do, so it probably exaggerates differences between layers. The slab's free faces can set its gap. The melt's height is fixed by an assumed volume for each oxide, which the added thickness mostly repeats.", "note": "This is one small glass. Its step scatters from glass to glass by 0.6 to 1.2 V, depending on the layer, so only the mean of many is a prediction. A state's shares are as our DFT code divides it among the atoms, and another division would give other shares.", "caution": "Some of these results are doubtful; see the notes after them.", "zero_of_the_shifts": "The blank only adds HfO₂ to HfO₂, which should shift nothing, yet its vacuum step lies 0.26 ± 0.05 V from that of the stack with no layer, for an unknown cause. So the zero of these shifts is unsure by about that much, and those from the blank were mostly more negative than the measured ones.", "threshold_shift_of_all_cells_V": {"mean": -0.384, "standard_error": 0.072, "cells": 127, "mean_from_the_stack_with_no_layer": -0.117}, "r2SCAN": {"vacuum_step_hafnia_less_silica_eV": -2.329, "slab_gap_eV": 3.344, "highest_filled_state_shares": {"O": 0.91, "Si": 0.03, "Hf": 0.0, "Lu": 0.06, "Dy": 0.0}, "lowest_empty_state_shares": {"O": 0.41, "Si": 0.0, "Hf": 0.59, "Lu": 0.0, "Dy": 0.0}, "threshold_shift_V": 1.303, "largest_force_left_eV_per_angstrom": 0.258, "dopants": {"Dy": {"effective_coordination_number": 5.56, "oxygen_bond_angstrom": 2.295, "share_of_its_oxygens_on_Si": 0.67, "share_of_its_oxygens_on_Hf": 0.25}, "Lu": {"effective_coordination_number": 5.14, "oxygen_bond_angstrom": 2.2, "share_of_its_oxygens_on_Si": 0.46, "share_of_its_oxygens_on_Hf": 0.57}}, "Si_O_Si_bridges": 40, "oxygens_on_one_Si": 16, "O_O_bonds": 0}, "structure_from_the_learned_potentials": {"cell_angstrom": [10.5, 10.5, 29.0], "elements": "O Si O Si O O O O O O Si O Si O O O O Si O Si O O O Si O O Si O O O O Si Si Si O O Si O Si O O O O O O O Si Si Si O Si O Si Si O Si O O O O Si O Si Si O O O O O O Si O O Hf O O O O O O O Hf O O Hf O O Hf Hf Hf Hf O O O O O Hf O O O O O Hf O Hf Hf Hf O Hf O Hf Hf O O O Hf O Hf Hf O O O O Hf O O O O O O Hf O O Hf O O Hf O O Hf Hf O O O Lu Lu O O O Dy O O Dy O O Lu Lu Lu Lu O O O O O", "tags": "10001100010110110101101110011001111100011100111000100111100001000000010011211212221112221112221121211221212112211211211221221222211222112112221111111111111111111111", "positions_angstrom": [[0.868, 3.392, 10.221], [8.499, 0.38, 6.431], [6.005, 5.307, 8.023], [9.253, 5.872, 6.966], [3.501, 3.57, 12.43], [9.013, 2.547, 10.991], [2.183, 1.842, 8.212], [8.112, 10.235, 7.874], [0.698, 2.908, 6.292], [6.953, 1.067, 9.692], [9.8, 2.844, 7.139], [9.213, 5.093, 10.272], [0.959, 2.002, 9.336], [5.594, 0.103, 7.405], [5.182, 5.652, 12.313], [0.68, 1.924, 12.918], [1.512, 9.627, 7.88], [9.383, 10.15, 14.021], [10.091, 1.973, 8.475], [9.64, 6.583, 9.741], [4.582, 4.192, 10.016], [7.318, 10.379, 5.419], [6.762, 2.131, 12.076], [6.319, 6.077, 13.364], [8.664, 8.636, 14.23], [7.854, 5.862, 6.134], [1.434, 7.113, 6.117], [9.397, 5.278, 15.328], [2.668, 8.198, 9.866], [1.994, 0.681, 5.851], [9.397, 4.352, 7.505], [7.332, 8.227, 15.166], [0.58, 0.597, 11.97], [5.918, 0.859, 12.66], [6.672, 9.592, 15.634], [1.198, 7.506, 12.117], [5.011, 2.874, 6.216], [5.503, 6.865, 5.916], [4.252, 7.87, 5.924], [6.379, 9.069, 9.474], [9.14, 7.696, 10.783], [0.776, 0.794, 10.374], [9.069, 6.907, 8.23], [4.816, 9.271, 5.208], [9.747, 10.22, 12.411], [6.144, 7.436, 14.362], [4.051, 4.734, 11.502], [2.5, 8.381, 8.272], [2.096, 2.129, 6.607], [8.59, 2.023, 6.409], [1.938, 7.024, 10.762], [5.71, 4.23, 5.635], [5.738, 3.947, 8.9], [9.992, 3.861, 11.008], [7.576, 6.595, 12.49], [7.445, 2.295, 10.614], [10.162, 4.402, 12.551], [1.685, 7.072, 7.736], [0.053, 6.23, 5.998], [9.991, 10.393, 6.125], [1.025, 9.971, 6.35], [2.955, 5.852, 11.1], [6.66, 10.376, 8.587], [6.28, 5.552, 6.422], [3.852, 8.416, 7.391], [5.303, 1.534, 5.334], [3.381, 3.003, 6.182], [5.571, 2.79, 7.761], [1.128, 8.597, 5.522], [4.463, 0.747, 12.037], [5.718, 0.02, 5.782], [2.946, 6.941, 5.431], [7.676, 2.499, 19.373], [4.396, 9.314, 18.226], [6.45, 9.197, 21.972], [3.234, 4.82, 18.064], [0.051, 8.886, 17.4], [6.447, 3.951, 21.974], [8.327, 3.008, 16.046], [8.2, 3.624, 23.784], [8.2, 8.876, 23.785], [4.698, 5.065, 22.267], [6.642, 4.91, 14.424], [1.093, 10.304, 20.138], [9.952, 9.539, 19.184], [9.948, 9.199, 21.969], [1.206, 1.182, 23.732], [8.198, 10.314, 22.259], [9.629, 2.175, 19.612], [2.866, 1.286, 19.673], [7.515, 4.775, 16.156], [9.952, 1.224, 21.778], [4.7, 1.182, 23.731], [2.946, 3.952, 21.974], [6.636, 5.458, 18.008], [2.928, 0.231, 14.957], [4.7, 10.312, 22.26], [4.633, 2.457, 19.418], [1.197, 3.622, 23.792], [0.284, 10.002, 14.823], [3.025, 8.0, 18.988], [6.449, 6.475, 21.782], [2.948, 7.728, 23.364], [8.15, 5.22, 20.245], [2.948, 2.476, 23.359], [5.095, 4.054, 18.318], [9.949, 2.478, 23.36], [3.869, 8.436, 13.534], [10.084, 7.174, 16.31], [1.194, 8.876, 23.786], [1.199, 5.063, 22.266], [9.901, 5.86, 19.579], [4.132, 8.701, 16.429], [2.951, 1.229, 21.772], [8.247, 10.446, 20.084], [3.031, 6.232, 19.617], [4.694, 3.622, 23.788], [6.799, 6.697, 19.621], [4.656, 9.602, 14.78], [9.952, 3.948, 21.973], [8.192, 1.186, 23.729], [1.278, 5.382, 20.17], [1.205, 6.435, 23.736], [1.198, 10.315, 22.259], [0.388, 6.068, 17.745], [2.953, 6.478, 21.78], [2.947, 9.203, 21.977], [9.948, 6.474, 21.782], [8.201, 6.434, 23.737], [9.83, 3.964, 18.736], [6.423, 1.006, 19.598], [6.447, 1.225, 21.773], [4.7, 8.872, 23.785], [6.45, 7.726, 23.364], [8.856, 7.608, 19.319], [5.951, 0.429, 17.792], [9.949, 7.731, 23.361], [4.897, 5.496, 20.04], [8.64, 0.96, 14.567], [6.447, 2.477, 23.357], [8.201, 5.064, 22.264], [4.699, 6.432, 23.741], [4.595, 10.47, 20.144], [1.376, 2.53, 19.29], [7.218, 8.464, 11.23], [1.189, 3.954, 17.661], [5.848, 3.331, 16.686], [5.906, 8.254, 19.0], [7.988, 7.222, 16.27], [9.812, 6.539, 12.948], [9.928, 0.836, 18.206], [0.628, 7.222, 14.701], [9.908, 3.021, 14.471], [1.932, 10.347, 12.369], [0.963, 2.584, 16.047], [1.274, 0.456, 16.466], [3.003, 1.65, 13.161], [1.879, 8.76, 13.714], [6.888, 1.389, 15.968], [7.032, 3.611, 9.787], [5.562, 1.114, 14.288], [2.879, 0.317, 17.97], [0.735, 6.431, 9.868], [6.745, 9.97, 12.564]]}, "structure_after_r2SCAN": {"cell_angstrom": [10.5, 10.5, 29.0], "elements": "O Si O Si O O O O O O Si O Si O O O O Si O Si O O O Si O O Si O O O O Si Si Si O O Si O Si O O O O O O O Si Si Si O Si O Si Si O Si O O O O Si O Si Si O O O O O O Si O O Hf O O O O O O O Hf O O Hf O O Hf Hf Hf Hf O O O O O Hf O O O O O Hf O Hf Hf Hf O Hf O Hf Hf O O O Hf O Hf Hf O O O O Hf O O O O O O Hf O O Hf O O Hf O O Hf Hf O O O Lu Lu O O O Dy O O Dy O O Lu Lu Lu Lu O O O O O", "tags": "10001100010110110101101110011001111100011100111000100111100001000000010011211212221112221112221121211221212112211211211221221222211222112112221111111111111111111111", "positions_angstrom": [[0.871, 3.348, 10.236], [8.499, 0.38, 6.431], [6.005, 5.307, 8.023], [9.253, 5.872, 6.966], [3.354, 3.48, 12.406], [9.007, 2.527, 11.0], [2.183, 1.842, 8.212], [8.112, 10.235, 7.874], [0.698, 2.908, 6.292], [6.973, 1.032, 9.718], [9.8, 2.844, 7.139], [9.264, 5.122, 10.376], [0.97, 1.989, 9.31], [5.594, 0.103, 7.405], [5.236, 5.295, 12.469], [0.723, 1.767, 12.76], [1.512, 9.627, 7.88], [9.39, 10.046, 13.778], [10.091, 1.973, 8.475], [9.736, 6.548, 9.69], [4.599, 4.108, 10.04], [7.318, 10.379, 5.419], [6.755, 2.072, 12.063], [6.473, 5.976, 13.209], [8.637, 8.54, 13.813], [7.854, 5.862, 6.134], [1.434, 7.113, 6.117], [9.79, 4.942, 15.941], [2.68, 8.157, 9.856], [1.994, 0.681, 5.851], [9.397, 4.352, 7.505], [7.487, 8.111, 14.96], [0.635, 0.442, 11.814], [5.781, 0.847, 12.516], [6.835, 9.48, 15.423], [1.2, 7.384, 12.03], [5.011, 2.874, 6.216], [5.503, 6.865, 5.916], [4.252, 7.87, 5.924], [6.398, 9.046, 9.445], [9.313, 7.707, 10.714], [0.84, 0.708, 10.251], [9.069, 6.907, 8.23], [4.816, 9.271, 5.208], [9.729, 10.14, 12.164], [6.251, 7.279, 14.267], [4.05, 4.608, 11.527], [2.5, 8.381, 8.272], [2.096, 2.129, 6.607], [8.59, 2.023, 6.409], [2.006, 6.93, 10.706], [5.71, 4.23, 5.635], [5.738, 3.947, 8.9], [10.012, 3.813, 11.035], [7.488, 6.639, 12.147], [7.444, 2.29, 10.606], [10.174, 4.326, 12.592], [1.685, 7.072, 7.736], [0.053, 6.23, 5.998], [9.991, 10.393, 6.125], [1.025, 9.971, 6.35], [3.094, 5.843, 11.104], [6.66, 10.376, 8.587], [6.28, 5.552, 6.422], [3.852, 8.416, 7.391], [5.303, 1.534, 5.334], [3.381, 3.003, 6.182], [5.571, 2.79, 7.761], [1.128, 8.597, 5.522], [4.387, 0.852, 11.773], [5.718, 0.02, 5.782], [2.946, 6.941, 5.431], [7.869, 2.335, 19.189], [4.596, 9.136, 17.985], [6.573, 9.032, 21.724], [3.322, 4.627, 17.744], [0.333, 8.794, 17.195], [6.571, 3.786, 21.725], [8.419, 2.766, 15.878], [8.324, 3.46, 23.536], [8.323, 8.711, 23.537], [4.821, 4.9, 22.018], [7.296, 4.949, 14.187], [1.218, 10.176, 19.896], [10.087, 9.391, 18.942], [10.072, 9.034, 21.72], [1.33, 1.017, 23.483], [8.322, 10.149, 22.01], [9.818, 2.029, 19.371], [3.02, 1.14, 19.401], [7.747, 4.569, 16.074], [10.075, 1.059, 21.529], [4.824, 1.017, 23.483], [3.069, 3.787, 21.726], [6.737, 5.311, 17.77], [2.979, -0.134, 14.811], [4.823, 10.148, 22.011], [4.78, 2.316, 19.155], [1.32, 3.458, 23.544], [0.25, 9.891, 14.627], [3.255, 7.84, 18.791], [6.572, 6.31, 21.534], [3.072, 7.564, 23.115], [8.268, 5.114, 20.005], [3.071, 2.311, 23.11], [5.163, 3.92, 18.04], [10.072, 2.313, 23.111], [3.894, 8.175, 13.337], [10.289, 6.986, 16.302], [1.318, 8.711, 23.538], [1.322, 4.898, 22.018], [10.074, 5.7, 19.388], [4.416, 8.463, 16.207], [3.074, 1.064, 21.523], [8.367, 10.251, 19.853], [3.049, 6.04, 19.271], [4.818, 3.458, 23.539], [6.876, 6.515, 19.38], [4.798, 9.337, 14.496], [10.075, 3.783, 21.724], [8.315, 1.021, 23.481], [1.408, 5.119, 20.009], [1.328, 6.27, 23.487], [1.321, 10.15, 22.01], [0.897, 6.087, 17.776], [3.077, 6.314, 21.531], [3.07, 9.038, 21.728], [10.072, 6.309, 21.534], [8.324, 6.269, 23.489], [9.976, 3.842, 18.527], [6.585, 0.855, 19.359], [6.57, 1.06, 21.525], [4.823, 8.707, 23.537], [6.573, 7.561, 23.115], [9.085, 7.43, 18.946], [6.093, 0.326, 17.551], [10.072, 7.566, 23.113], [4.965, 5.363, 19.742], [8.62, 0.854, 14.266], [6.57, 2.312, 23.108], [8.324, 4.899, 22.016], [4.822, 6.267, 23.493], [4.752, 10.322, 19.902], [1.54, 2.349, 18.877], [7.402, 8.611, 11.17], [1.209, 3.868, 17.26], [5.963, 3.252, 16.399], [6.172, 8.169, 18.768], [8.258, 7.137, 16.001], [9.77, 6.518, 12.688], [10.029, 0.676, 17.959], [0.532, 7.051, 14.554], [9.999, 2.787, 14.31], [1.94, 10.156, 12.272], [1.112, 2.34, 15.75], [1.379, 0.234, 16.301], [2.994, 1.517, 13.123], [1.918, 8.576, 13.647], [6.903, 1.248, 15.708], [7.056, 3.605, 9.768], [5.37, 1.047, 14.141], [3.066, 0.121, 17.737], [0.824, 6.28, 9.802], [6.451, 9.87, 12.584]]}, "notes_on_the_results": {"known_limit": "Where our DFT code holds a lanthanide's 4f shell in the core, it uses pslibrary's PAW files with an added f projector. That projector was set by agreement with VASP, so a repeat in VASP isn't wholly independent. "}, "run_times": ["melt and quench of 2 cells with the learned potential PET-MAD, 64 runs (164 atoms): 2,667 to 5,602 s each on 4 vCPUs (AMD EPYC, Intel Xeon).", "r²SCAN relaxation in our DFT code, 127 runs (164 atoms): 112 to 2,844 s each on 16 vCPUs (AMD EPYC, Intel Xeon).", "HSE06 single point in our DFT code, 4 runs (164 atoms): 563 to 2,771 s each on 16 vCPUs (AMD EPYC, Intel Xeon)."]}